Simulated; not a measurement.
{"conductor": "Au (fcc)", "boundary": "Σ13 (320)[001] symmetric tilt boundary", "disorientation_deg": 22.6, "series": ["The resistance of grain boundaries in Au (fcc): symmetric tilt about [001]", "The resistance of the Σ13 (320)[001] symmetric tilt boundary in cubic conductors"], "method": "Landauer transmission at zero bias between two semi-infinite perfect crystals, from plane-wave PAW DFT in our DFT code, in r²SCAN, PBEsol, LAK (the meta-GGA of Lebeda, Aschebrock and Kümmel) and PBEsol+SOC (with spin–orbit coupling), all on one structure. The junction's potential comes from a slab of 94 atoms, with about 15 Å or more of each crystal, k-points that span 38 Å or more, a Gaussian smearing of 0.1 eV and no search for lower electronic states. Each crystal's potential comes from a bulk run of its own. The plane waves fade out smoothly around 420 eV in r²SCAN, 330 eV in PBEsol, 570 eV in LAK and 330 eV in PBEsol+SOC. The conductance per area, G, is averaged over the electrons' energies at 300 K, with the atoms at rest, and is summed over 993 inequivalent k-points in r²SCAN, which the program refined. With G₁ and G₂ the perfect crystals' ballistic conductances, the specific resistance is 1/G − (1/G₁ + 1/G₂)/2, a formula that takes the arriving electrons' directions to be randomised. 1 fΩ m² is 10⁻¹⁵ Ω m². In r²SCAN, PBEsol, LAK and PBEsol+SOC we left out the program's second self-consistent run, at 300 K and on refined k-points.", "structure_found_by": "The clean boundary is flat, ordered and at 0 K. 2,481 trials on interatomic potentials, ranked by the learned potential PET-MAD, proposed its forms. r²SCAN relaxed the best in a periodic bicrystal, whose boundaries are about 13 Å apart, and this is the lowest that ended soundly, or the simplest that ties with it. It was then set between two perfect crystals at r²SCAN's lattice, which were held at the offset of that bicrystal's grains, and r²SCAN relaxed the 24 Å between them again, in a slab with about 7 Å or more of each.", "tests": "On 15 ordered grain boundaries in 11 conductors, 25 Å of each crystal in the slab changed the resistance by at most 0.5%. Relaxing a region about 10 Å thicker around each of those boundaries changed its resistance by at most 2%. As a second code, SIESTA with TBtrans repeated 200 of our smaller ordered boundaries in PBEsol, on the same structures and by the same formula. Of those, 95 had a guest, and 183 were drawn at random. It gave no result on 2 more. Our DFT code's whole resistance differed from SIESTA's by a median 1.3%, and by at most 20%.", "lab_check": "This method missed its lab check. As a share of what measured polycrystals show for each boundary crossed, which is itself uncertain by up to twofold, the median resistance of clean coincidence boundaries was about 90% in Al, 20% in Cu and 20% in Ni. Against less certain measurements it was about 50% in Au and 80% in Mo. Aluminium's coherent twin resisted 9 times as much as in its one measurement, in each of two programs. Earlier studies by this method missed too, as real boundaries in bulk metals resisted more than the calculated ones.", "results": {"r²SCAN": {"specific_resistance_fOhm_m2": 0.146, "conductance_per_fOhm_m2": 0.7934, "perfect_crystal's_ballistic_conductance_per_fOhm_m2": 0.897, "percent_of_channels_reflected": 11.6, "program's_estimate_of_the_k_sum's_error_in_the_conductance_percent": 0.3}, "PBEsol": {"specific_resistance_fOhm_m2": 0.156, "conductance_per_fOhm_m2": 0.7859, "perfect_crystal's_ballistic_conductance_per_fOhm_m2": 0.896, "percent_of_channels_reflected": 12.3, "program's_estimate_of_the_k_sum's_error_in_the_conductance_percent": 0.3}, "LAK": {"specific_resistance_fOhm_m2": 0.138, "conductance_per_fOhm_m2": 0.7998, "perfect_crystal's_ballistic_conductance_per_fOhm_m2": 0.899, "percent_of_channels_reflected": 11.0, "program's_estimate_of_the_k_sum's_error_in_the_conductance_percent": 0.2}, "PBEsol+SOC": {"specific_resistance_fOhm_m2": 0.172, "conductance_per_fOhm_m2": 0.7753, "perfect_crystal's_ballistic_conductance_per_fOhm_m2": 0.895, "percent_of_channels_reflected": 13.3, "program's_estimate_of_the_k_sum's_error_in_the_conductance_percent": 0.3}}, "range_across_methods_as_percent_of_their_mean": 22.5, "resistivity_that_one_such_boundary_across_a_line_every_10_nm_would_add_uOhm_cm": {"r²SCAN": 1.46, "PBEsol": 1.56, "LAK": 1.38, "PBEsol+SOC": 1.72}, "copper_calculated_likewise": {"boundary": "Σ13 (320)[001] symmetric tilt boundary", "specific_resistance_fOhm_m2": {"r²SCAN": 0.118, "PBEsol": 0.116, "LAK": 0.121}, "this_boundary's_over_that": {"r²SCAN": 1.2, "PBEsol": 1.3, "LAK": 1.1}}, "the_boundary": {"about": "In r²SCAN, for the clean boundary in the periodic bicrystal. A bond joins atoms within 3.52 Å. An atom is disturbed if its neighbours lie, as a root mean square, over a tenth of the shortest bond from their places in either grain.", "lattice_constants_A": [4.124, 4.124, 4.124], "energy_J_m2": 0.376, "excess_volume_A3_per_A2": 0.27, "repeat's_area_A2": 30.7, "the_boundary's_plane_is": "a mirror", "disturbed_atoms_per_nm2": 26.1, "net_bonds_missing_per_nm2": 9.8, "shortest_distances_A": {"bicrystal": {"Au–Au": 2.65}, "bulk": {"Au–Au": 2.92}}}, "its_electrons": {"method": "r²SCAN", "percent_reflected_at_0.15_eV_below_the_Fermi_level_at_it_and_0.15_eV_above": [11, 12, 12], "least_and_most_Bader_charge_e": {"between_the_crystals": {"Au": [-0.03, 0.03]}, "in_the_lower_crystal": {"Au": 0.0}}}, "structure": {"repeat_in_the_plane_A": [[4.1245, 0.0, 0.0], [-2.0622, 7.4355, 0.0]], "lower_crystal": {"fills_the_heights_below_A": 0.708, "vectors_A": [[-4.1245, 0.0, 0.0], [-2.0622, -7.4355, 0.0], [0.0, 2.8598, 0.572]], "atoms_A": [["Au", 2.062, 6.006, 6.141]]}, "atoms_between_A": [["Au", 0.0, 2.573, 1.0], ["Au", 0.0, 5.434, 1.557], ["Au", 2.062, 0.865, 2.139], ["Au", 2.062, 3.717, 2.71], ["Au", 2.062, 6.593, 3.268], ["Au", 0.0, 2.011, 3.871], ["Au", 0.0, 4.876, 4.4], ["Au", 2.062, 0.312, 5.003], ["Au", 2.062, 3.154, 5.578], ["Au", 2.062, 6.05, 6.097], ["Au", 0.0, 1.444, 6.762], ["Au", 0.0, 4.306, 7.231], ["Au", 0.0, 7.207, 7.902], ["Au", 2.062, 2.559, 8.472], ["Au", 2.062, 5.519, 8.86], ["Au", 0.0, 0.872, 9.733], ["Au", 0.0, 3.757, 10.024], ["Au", 0.0, 6.741, 10.917], ["Au", 2.062, 2.039, 11.425], ["Au", 2.062, 4.988, 11.531], ["Au", 0.0, 3.424, 12.855], ["Au", 0.0, 0.224, 12.855], ["Au", 2.062, 4.988, 14.179], ["Au", 2.062, 2.039, 14.285], ["Au", 0.0, 6.741, 14.793], ["Au", 0.0, 3.757, 15.686], ["Au", 0.0, 0.872, 15.977], ["Au", 2.062, 5.519, 16.85], ["Au", 2.062, 2.559, 17.238], ["Au", 0.0, 7.207, 17.808], ["Au", 0.0, 4.306, 18.479], ["Au", 0.0, 1.444, 18.948], ["Au", 2.062, 6.05, 19.613], ["Au", 2.062, 3.154, 20.132], ["Au", 2.062, 0.312, 20.707], ["Au", 0.0, 4.876, 21.31], ["Au", 0.0, 2.011, 21.839], ["Au", 2.062, 6.593, 22.441], ["Au", 2.062, 3.717, 23.0], ["Au", 2.062, 0.865, 23.571], ["Au", 0.0, 5.434, 24.152], ["Au", 0.0, 2.573, 24.71]], "upper_crystal": {"fills_the_heights_above_A": 25.002, "vectors_A": [[4.1245, 0.0, 0.0], [2.0622, 7.4355, 0.0], [0.0, -2.8598, 0.572]], "atoms_A": [["Au", 0.0, 1.43, 18.996]]}}, "run_times": ["r²SCAN relaxation between two leads, in our DFT code (66 atoms): 17 s on one H100.", "r²SCAN transmission in our DFT code (94 atoms): 80 s on one H100.", "PBEsol transmission in our DFT code (94 atoms): 77 s on one H100.", "LAK transmission in our DFT code (94 atoms): 93 s on one H100.", "PBEsol+SOC transmission in our DFT code (94 atoms): 273 s on one H100."]}